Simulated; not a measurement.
{"formula": "Cd2SnGeAs4", "space_group": "I-4", "property": "lattice thermal conductivity", "of": {"temperature_K": 300}, "method": {"name": "the phonons' Boltzmann equation with three-phonon, four-phonon and isotope scattering but none by electrons, and wave-like tunnelling between branches, on forces from r²SCAN+rVV10", "program": "The DFT code, phono3py 4.13 and FourPhonon 1.3, with our own scripts for the force constants", "known_error": "In our test of r²SCAN near 300 K on 44 crystals that are bonded in three dimensions, it lay typically 13% above single crystals' measured values and 50% above polycrystals', and one in ten was off by a factor of 2. None of those was a metal or a magnet, or held hydrogen."}, "notes": ["Sn and Ge are ordered here on sites with like surroundings, over which a real sample may mix them at random. The conductivity is the ordered model's. Scattering by disorder is left out, so the disordered alloy's may be several times lower, above all where it mixes unlike masses.", "The conductivity is a mean over directions, for the perfect lattice as it is at 0 K, whether or not that survives to this temperature.", "The force constants were fitted to the forces in 178 randomly displaced supercells, without the long-range forces of Born charges, which need a gap.", "The strongest bonds set the cubic forces' share, which says little of a loosely held atom.", "The carriers' medians are weighted by the heat that each mode carries, and that of the free path needn't be the product of the other two. These medians follow whichever modes still carry the heat, so more scattering can raise them.", "Branches are counted from the lowest at each wavevector.", "The phonons' mesh has 1,210 wavevectors, and a listed mode's share of the heat is that of all its equivalent wavevectors together. The modes nearest Γ also stand for the longer waves that the mesh misses, so their shares, and those of the lowest frequencies, depend on the mesh. The four-phonon rates are sampled at random, so the lifetime and share of a mode that is scattered mostly that way can be far off.", "Tunnelling between branches is in the conductivity, and is left out of the shares of the heat and of the medians.", "The grains' walls are taken to scatter every phonon. The values by axis within one grain have the bulk crystal's tunnelling.", "An element's sites are numbered in the order in which the structure lists them.", "The heat capacity and the diffusivity too are the vibrations' alone.", "The supercells' electrons are smeared by 0.2 eV, which weakens any anomaly that comes from the Fermi surface.", "Wavevectors q are in the reciprocal axes of the conventional cell.", "The values leave out spin–orbit coupling."], "caution": "The crystal's structure or ground state is in some doubt; see the notes after the results.", "structure": {"cell": {"a": 6.034, "c": 11.614}, "sites": [["Cd", "2a", 0, 0, 0], ["Cd", "2c", 0, 0.5, 0.25], ["Sn", "2b", 0, 0, 0.5], ["Ge", "2d", 0, 0.5, 0.75], ["As", "8g", 0.2337, 0.264, 0.6306]], "relaxed_in": "r²SCAN+rVV10", "starting_structure": "a calculated one from the Materials Project"}, "values": {"conductivity_W_per_m_K": 6.8, "conductivity_by_axis_W_per_m_K": {"a": 7.0, "b": 7.0, "c": 6.7}, "isotopically_pure_conductivity_W_per_m_K": 6.9, "conductivity_in_100_nm_grains_W_per_m_K": 2.7, "conductivity_by_axis_within_one_100_nm_grain_W_per_m_K": {"a": 2.8, "b": 2.8, "c": 2.5}, "frequency_below_which_heat_is_carried_in_100_nm_grains_cm-1": {"50%": 43, "90%": 109}, "percent_of_heat_by_the_lowest_three_branches_in_100_nm_grains": 53, "lattice_thermal_diffusivity_mm2_per_s": 4.6, "isochoric_heat_capacity_MJ_per_m3_K": 1.49, "heat_carriers": {"median_free_path_nm": 250, "median_speed_km_per_s": 2.1, "median_lifetime_ps": 100, "percent_of_heat_capacity_that_carries_half_the_heat": 0.38}, "frequency_below_which_heat_is_carried_cm-1": {"50%": 26, "90%": 75}, "percent_of_heat_by_frequency_cm-1": {"0 to 20": 35, "20 to 40": 41, "40 to 60": 10, "60 to 80": 6, "80 to 100": 3, "100 to 120": 3, "over 120": 3}, "percent_of_heat_by_branch": {"1": 31, "2": 30, "3": 19, "4": 2, "5": 4, "6": 2, "7 to 24": 13}, "modes_that_carry_the_most_heat": [{"branch": 3, "at": "q = (1/11, 0, 0)", "equivalent_wavevectors": 4, "frequency_cm-1": 20, "speed_km_per_s": 3.9, "lifetime_ps": 260, "percent_of_heat": 6.4}, {"branch": 2, "at": "q = (1/11, 0, 0)", "equivalent_wavevectors": 4, "frequency_cm-1": 13, "speed_km_per_s": 2.4, "lifetime_ps": 610, "percent_of_heat": 6.0}, {"branch": 3, "at": "q = (1/11, 0, 1/5)", "equivalent_wavevectors": 8, "frequency_cm-1": 32, "speed_km_per_s": 4.0, "lifetime_ps": 74, "percent_of_heat": 3.6}, {"branch": 1, "at": "q = (1/11, 0, 0)", "equivalent_wavevectors": 4, "frequency_cm-1": 12, "speed_km_per_s": 2.4, "lifetime_ps": 370, "percent_of_heat": 3.5}, {"branch": 3, "at": "q = (0, 0, 1/5)", "equivalent_wavevectors": 2, "frequency_cm-1": 21, "speed_km_per_s": 3.7, "lifetime_ps": 240, "percent_of_heat": 3.3}, {"branch": 2, "at": "q = (1/11, 0, 1/5)", "equivalent_wavevectors": 8, "frequency_cm-1": 19, "speed_km_per_s": 2.4, "lifetime_ps": 170, "percent_of_heat": 3.0}, {"branch": 1, "at": "q = (1/11, 0, 1/5)", "equivalent_wavevectors": 8, "frequency_cm-1": 13, "speed_km_per_s": 1.7, "lifetime_ps": 330, "percent_of_heat": 2.9}, {"branch": 2, "at": "q = (0, 0, 1/5)", "equivalent_wavevectors": 2, "frequency_cm-1": 14, "speed_km_per_s": 2.4, "lifetime_ps": 430, "percent_of_heat": 2.5}], "heat_capacity_weighted_anharmonic_linewidth_percent_of_frequency": 1.4, "cubic_forces_at_classical_thermal_displacements_percent_of_harmonic": 18, "four_phonon_percent_of_heat_carrying_phonons_scattering": 17, "tunnelling_percent_of_conductivity": 1}, "ground_state": {"method": "r²SCAN+rVV10", "program": "dft", "energy_above_hull_meV_per_atom": 3, "magnetic_order": "none"}, "notes_on_the_results": {"notes": ["In r²SCAN+rVV10 the crystal has no gap, or one of under 0.1 eV. Heat that electrons carry, which is most of a good metal's, is left out, and so is their scattering of phonons. In our test, InAs, InSb and black phosphorus, whose calculated gaps are under 0.1 eV, came within 13% of their measured conductivities. Cu, TiC and θ-TaN came within 15% of the lattice's part in published calculations that have that scattering, but W was 4 times as high. Al was about 2 to 3.5 times as high as published even without it. TiN, HfN, TaC and NbC, which were checked for their high values, were 4 to 9 times as high as published lattice parts.", "The conductivity would be 23% higher without four-phonon scattering, and 1% lower in the relaxation-time approximation.", "Our own correction for the longest sound waves, which phono3py's mesh samples poorly, gives 17% of the conductivity.", "By the fitted force constants, the lowest optical mode at Γ is 43 cm⁻¹, moving the atoms mostly perpendicular to c, with 59% of its kinetic energy on Cd (33% on Cd2 and 27% on Cd1) and 31% on As; and the lowest mode of the waves that double the cell, at the zone-boundary point q = (0, 0, 1), is 38 cm⁻¹, moving the atoms mostly perpendicular to c, with 68% of its kinetic energy on Cd (39% on Cd2 and 29% on Cd1) and 31% on As. Under 40 cm⁻¹ the fit can be off by tens of cm⁻¹, and can hide a weak instability.", "A separate calculation of its harmonic spectrum, by frozen waves, found no imaginary mode at its own wavevectors.", "The remaining notes are on the crystal's structure and ground state.", "In r²SCAN+rVV10, a gap as narrow as this crystal's is often half the real one, or less."]}, "run_times": {"this_property": ["Drawing of randomly displaced supercells: 1 s on 4 vCPUs (Intel Xeon).", "r²SCAN+rVV10 single point, 182 runs: from 13 s (32 atoms, 16 k-points) to 75 s (40 atoms, 60 k-points) on 16 vCPUs, summing to 85 min.", "phono3py and FourPhonon, phonon Boltzmann transport with three-phonon scattering and randomly sampled four-phonon processes, after a fit of force constants to given forces (8 atoms, 1,210 three-phonon q-points): 2.6 min on 16 vCPUs (Intel Xeon).", "Together these used 23 vCPU-hours."]}}